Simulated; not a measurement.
{"formula": "BiTa2O6F", "space_group": "Imma", "property": "elastic stiffness", "method": {"name": "r²SCAN, from the stresses under strains of about 1% with the atoms relaxed, at 0 K", "program": "dft", "known_error": "In our tests of r²SCAN on semiconductors and insulators without moments, the bulk modulus was typically 6% from the measured one (167 crystals), and the shear modulus 4%, mostly too high (57)."}, "notes": ["The constants are the independent ones, in Voigt's notation, with x along a and y in the plane of a and b.", "The first three moduli are a polycrystal's, as Hill's means of Reuss's and Voigt's bounds, and they give the sound speeds and the Debye temperature. The hydrostatic bulk modulus is a single crystal's, in the limit of zero pressure. The minimum conductivity is Cahill's estimate of what vibrations alone would carry in the same solid fully disordered, at high temperature, and isn't the crystal's.", "An elastically stable crystal can still have unstable vibrations.", "The values leave out spin–orbit coupling.", "The remaining notes are on the crystal's structure and ground state.", "With spin–orbit coupling a gap in r²SCAN is usually too narrow, so it needn't be nearer the real one than the gap without."], "structure": {"cell": {"a": 7.305, "b": 7.511, "c": 10.423}, "sites": [["Bi", "4a", 0, 0, 0], ["Ta", "4b", 0, 0, 0.5], ["Ta", "4c", 0.25, 0.25, 0.25], ["O", "4e", 0, 0.25, 0.1774], ["O", "4e", 0, 0.25, 0.5526], ["O", "16j", 0.2025, 0.0641, 0.3793], ["F", "4e", 0, 0.25, 0.8848]], "relaxed_in": "r²SCAN", "starting_structure": "a calculated one from the Materials Project"}, "values": {"bulk_modulus_GPa": 145, "shear_modulus_GPa": 90.0, "young_modulus_GPa": 224, "poisson_ratio": 0.24, "elastically_stable": true, "elastic_constants_GPa": {"C11": 311, "C12": 68.9, "C13": 102, "C22": 281, "C23": 70.9, "C33": 235, "C44": 107, "C55": 82.1, "C66": 73.4}, "density_g_per_cm3": 7.97, "hydrostatic_bulk_modulus_GPa": 144, "bulk_modulus_bounds_GPa": [144, 146], "shear_modulus_bounds_GPa": [88.6, 91.5], "universal_anisotropy_index": 0.17, "bulk_over_shear_modulus": 1.61, "young_moduli_along_x_y_z_GPa": [261, 254, 193], "linear_compressibilities_along_x_y_z_per_TPa": [1.77, 2.43, 2.75], "longitudinal_sound_speed_km_per_s": 5.76, "transverse_sound_speed_km_per_s": 3.36, "mean_sound_speed_km_per_s": 3.73, "debye_temperature_K": 457, "minimum_lattice_thermal_conductivity_W_per_m_K": 1.2}, "ground_state": {"method": "r²SCAN", "program": "dft", "energy_above_hull_meV_per_atom": 75, "magnetic_order": "none"}, "notes_on_the_results": {"notes": ["The remaining notes are on the crystal's structure and ground state.", "Without spin–orbit coupling, a wide gap in r²SCAN of an oxide of Bi is typically within about 10% of the measured edge of absorption."]}, "run_times": {"this_property": ["r²SCAN relaxation in a fixed cell for the elastic constants, 7 runs (20 atoms, 4×4×4 k-mesh): from 8 s to 27 s (both of those: 4 steps) on 16 vCPUs, summing to 1.9 min."]}}